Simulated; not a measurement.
{"material": "amorphous Mg₀.₆Y₀.₄O₁.₂ on GaN", "family": "amorphous insulators on GaN and silicon carbide", "design": {"channel": "GaN", "host": "Mg", "guest": "Y", "share": 0.4, "nitrogen": 0}, "what": "one periodic stack of amorphous Mg₀.₆Y₀.₄O₁.₂ and GaN(0001), with two interfaces", "formula": "Ga120Mg33Y22H18N120O75", "method": "Quenched from the melt with the learned potential PET-MAD, and partly relaxed in r²SCAN with the channel's inner planes held. The barriers use this stack's line-up, HSE06 edges for the channel, and dielectric-dependent PBE0 edges for the vibrating glass. The channel is two mirrored halves, whose backs are capped with hydrogen and face each other across a gap.", "check_against_measurements": {"summary": "Barriers for holes were compared with 18 photoemission values from three groups, mostly of simple oxides on GaN. A change of insulator within one group's values was 0.63 eV off, against 1.03 eV for predicting no change, but among the metal oxides alone it was hardly better than predicting no change. Barriers for electrons failed the same check (1.6 eV off, no better than no change), and oxynitrides, the interface's own dipole and the other properties are unchecked.", "properties": {"barrier for holes": {"bar": "missed, with an error in a change of 0.63 eV, where 0.5 was allowed and predicting no change gives 1.03", "least_change_taken_as_resolved": "0.65 eV"}}, "failed": {"barrier for electrons": "an error in a change of 1.63 eV, against a bar of 0.50 and 1.60 for predicting no change"}}, "caveats": ["The hybrid's gaps of these glasses can miss those of real films by about 2 eV either way. Silica's is 9.9 eV against a measured 8.9 (Afanas'ev and Stesmans, 2000), and MgO's barriers on GaN are 2.3 eV for holes and 0.1 for electrons, against a measured 1.2 and 2.8 (Supardan and colleagues, 2019)."], "why_null": "On GaN, this method put the conduction edge about 3 eV too low for MgO, and 1.5 eV too high for an oxide of Al and Ti, so it gives no barrier for electrons for insulators like those.", "caution": "Some of these results are doubtful; see the notes after them.", "against_photoemission": "This very pair wasn't compared. In the check's MgO on GaN, the insulator's conduction edge over the channel's valence edge is 2.91 eV below one group's measured value, and the barrier for holes is 1.12 eV above one group's measured value. This design may miss by another amount.", "quench_ps": 13.8, "barriers_ev": {"electrons": null, "holes": 1.155}, "r2scan_gap_at_one_k_point_ev": 1.907, "largest_force_left_ev_angstrom": 0.066, "structure_from_learned_potential": {"lattice_angstrom": [[9.567, 5.524, 0.0], [-9.567, 5.524, 0.0], [0.0, 0.0, 47.015]], "sites_fractional": [["Ga", 0.0067, 0.499, 0.5964], ["Ga", 0.1706, 0.8327, 0.5966], ["Ga", 0.0077, 0.0017, 0.5966], ["Ga", 0.1729, 0.3331, 0.5973], ["Ga", 0.3379, 0.6675, 0.5959], ["Ga", 0.3396, 0.1675, 0.5984], ["Ga", 0.503, 0.499, 0.5968], ["Ga", 0.6761, 0.835, 0.597], ["Ga", 0.5066, 0.0039, 0.5979], ["Ga", 0.6667, 0.3307, 0.5967], ["Ga", 0.836, 0.6696, 0.5959], ["Ga", 0.8393, 0.1664, 0.597], ["N", 0.1707, 0.6668, 0.5828], ["N", 0.3387, 0.0008, 0.5838], ["N", 0.1741, 0.1677, 0.5834], ["N", 0.3372, 0.5004, 0.583], ["N", 0.5072, 0.8366, 0.5842], ["N", 0.5025, 0.3327, 0.583], ["N", 0.6683, 0.6662, 0.5828], ["N", 0.8401, 0.001, 0.583], ["N", 0.6724, 0.1674, 0.5833], ["N", 0.8368, 0.4998, 0.5842], ["N", 0.0044, 0.8337, 0.5828], ["N", 0.0054, 0.3323, 0.5832], ["Ga", 0.1671, 0.6668, 0.5414], ["Ga", 0.3342, 0.0005, 0.542], ["Ga", 0.168, 0.167, 0.5419], ["Ga", 0.3336, 0.4997, 0.5416], ["Ga", 0.5012, 0.8342, 0.542], ["Ga", 0.4999, 0.3329, 0.5416], ["Ga", 0.6665, 0.6666, 0.5414], ["Ga", 0.8342, 0.0002, 0.5416], ["Ga", 0.6673, 0.1665, 0.5417], ["Ga", 0.8336, 0.4998, 0.5419], ["Ga", 0.0007, 0.8336, 0.5415], ["Ga", 0.0008, 0.3329, 0.5417], ["N", 0.0, 0.5, 0.5279], ["N", 0.1667, 0.8333, 0.5279], ["N", 0.0, 0.0, 0.5279], ["N", 0.1667, 0.3333, 0.5279], ["N", 0.3333, 0.6667, 0.5279], ["N", 0.3333, 0.1667, 0.5279], ["N", 0.5, 0.5, 0.5279], ["N", 0.6667, 0.8333, 0.5279], ["N", 0.5, 0.0, 0.5279], ["N", 0.6667, 0.3333, 0.5279], ["N", 0.8333, 0.6667, 0.5279], ["N", 0.8333, 0.1667, 0.5279], ["Ga", 0.0, 0.5, 0.4863], ["Ga", 0.1667, 0.8333, 0.4863], ["Ga", 0.0, 0.0, 0.4863], ["Ga", 0.1667, 0.3333, 0.4863], ["Ga", 0.3333, 0.6667, 0.4863], ["Ga", 0.3333, 0.1667, 0.4863], ["Ga", 0.5, 0.5, 0.4863], ["Ga", 0.6667, 0.8333, 0.4863], ["Ga", 0.5, 0.0, 0.4863], ["Ga", 0.6667, 0.3333, 0.4863], ["Ga", 0.8333, 0.6667, 0.4863], ["Ga", 0.8333, 0.1667, 0.4863], ["N", 0.1667, 0.6667, 0.4727], ["N", 0.3333, 1.0, 0.4727], ["N", 0.1667, 0.1667, 0.4727], ["N", 0.3333, 0.5, 0.4727], ["N", 0.5, 0.8333, 0.4727], ["N", 0.5, 0.3333, 0.4727], ["N", 0.6667, 0.6667, 0.4727], ["N", 0.8333, 1.0, 0.4727], ["N", 0.6667, 0.1667, 0.4727], ["N", 0.8333, 0.5, 0.4727], ["N", 0.0, 0.8333, 0.4727], ["N", 1.0, 0.3333, 0.4727], ["Ga", 0.1667, 0.6667, 0.4311], ["Ga", 0.3333, 1.0, 0.4311], ["Ga", 0.1667, 0.1667, 0.4311], ["Ga", 0.3333, 0.5, 0.4311], ["Ga", 0.5, 0.8333, 0.4311], ["Ga", 0.5, 0.3333, 0.4311], ["Ga", 0.6667, 0.6667, 0.4311], ["Ga", 0.8333, 1.0, 0.4311], ["Ga", 0.6667, 0.1667, 0.4311], ["Ga", 0.8333, 0.5, 0.4311], ["Ga", 0.0, 0.8333, 0.4311], ["Ga", 1.0, 0.3333, 0.4311], ["N", 0.0, 0.5, 0.4174], ["N", 0.1667, 0.8333, 0.4174], ["N", 0.0, 0.0, 0.4174], ["N", 0.1667, 0.3333, 0.4174], ["N", 0.3333, 0.6667, 0.4174], ["N", 0.3333, 0.1667, 0.4174], ["N", 0.5, 0.5, 0.4174], ["N", 0.6667, 0.8333, 0.4174], ["N", 0.5, 0.0, 0.4174], ["N", 0.6667, 0.3333, 0.4174], ["N", 0.8333, 0.6667, 0.4174], ["N", 0.8333, 0.1667, 0.4174], ["Ga", 0.0, 0.5, 0.3758], ["Ga", 0.1667, 0.8333, 0.3758], ["Ga", 0.0, 0.0, 0.3758], ["Ga", 0.1667, 0.3333, 0.3758], ["Ga", 0.3333, 0.6667, 0.3758], ["Ga", 0.3333, 0.1667, 0.3758], ["Ga", 0.5, 0.5, 0.3758], ["Ga", 0.6667, 0.8333, 0.3758], ["Ga", 0.5, 0.0, 0.3758], ["Ga", 0.6667, 0.3333, 0.3758], ["Ga", 0.8333, 0.6667, 0.3758], ["Ga", 0.8333, 0.1667, 0.3758], ["N", 0.1667, 0.6667, 0.3622], ["N", 0.3333, 1.0, 0.3622], ["N", 0.1667, 0.1667, 0.3622], ["N", 0.3333, 0.5, 0.3622], ["N", 0.5, 0.8333, 0.3622], ["N", 0.5, 0.3333, 0.3622], ["N", 0.6667, 0.6667, 0.3622], ["N", 0.8333, 1.0, 0.3622], ["N", 0.6667, 0.1667, 0.3622], ["N", 0.8333, 0.5, 0.3622], ["N", 0.0, 0.8333, 0.3622], ["N", 1.0, 0.3333, 0.3622], ["H", 0.3333, 1.0, 0.3405], ["H", 0.1667, 0.1667, 0.3405], ["H", 0.3333, 0.5, 0.3405], ["H", 0.5, 0.8333, 0.3405], ["H", 0.6667, 0.6667, 0.3405], ["H", 0.6667, 0.1667, 0.3405], ["H", 0.8333, 0.5, 0.3405], ["H", 0.0, 0.8333, 0.3405], ["H", 1.0, 0.3333, 0.3405], ["Ga", 0.0014, 0.4958, 0.9984], ["Ga", 0.1646, 0.8311, 0.0], ["Ga", 0.0007, 0.9986, 0.0081], ["Ga", 0.1709, 0.336, 0.0004], ["Ga", 0.3325, 0.6663, 0.9987], ["Ga", 0.3328, 0.1616, 0.0], ["Ga", 0.4992, 0.4987, 0.9985], ["Ga", 0.6649, 0.8293, 0.0074], ["Ga", 0.5056, 0.0077, 0.9995], ["Ga", 0.6666, 0.3387, 0.9997], ["Ga", 0.8351, 0.6649, 0.9982], ["Ga", 0.8372, 0.1715, 0.9986], ["N", 0.1662, 0.6644, 0.0132], ["N", 0.3344, 0.9965, 0.0139], ["N", 0.1674, 0.166, 0.0142], ["N", 0.3363, 0.5032, 0.0137], ["N", 0.5008, 0.836, 0.0132], ["N", 0.4964, 0.3323, 0.0136], ["N", 0.6681, 0.6641, 0.0137], ["N", 0.8323, 0.9994, 0.0137], ["N", 0.6714, 0.172, 0.0133], ["N", 0.8366, 0.5017, 0.0134], ["N", 0.9985, 0.8312, 0.0144], ["N", 0.0029, 0.3306, 0.0142], ["Ga", 0.1661, 0.6654, 0.0546], ["Ga", 0.3334, 0.9995, 0.0551], ["Ga", 0.1693, 0.1692, 0.0562], ["Ga", 0.3343, 0.501, 0.0549], ["Ga", 0.4974, 0.8335, 0.0557], ["Ga", 0.5, 0.3335, 0.0549], ["Ga", 0.6669, 0.6637, 0.0557], ["Ga", 0.8331, 0.0019, 0.0568], ["Ga", 0.6674, 0.168, 0.0548], ["Ga", 0.8343, 0.4998, 0.0546], ["Ga", 0.9998, 0.8305, 0.0561], ["Ga", 0.0006, 0.3338, 0.055], ["N", 0.0, 0.5, 0.0689], ["N", 0.1667, 0.8333, 0.0689], ["N", 0.0, 0.0, 0.0689], ["N", 0.1667, 0.3333, 0.0689], ["N", 0.3333, 0.6667, 0.0689], ["N", 0.3333, 0.1667, 0.0689], ["N", 0.5, 0.5, 0.0689], ["N", 0.6667, 0.8333, 0.0689], ["N", 0.5, 0.0, 0.0689], ["N", 0.6667, 0.3333, 0.0689], ["N", 0.8333, 0.6667, 0.0689], ["N", 0.8333, 0.1667, 0.0689], ["Ga", 0.0, 0.5, 0.1105], ["Ga", 0.1667, 0.8333, 0.1105], ["Ga", 0.0, 0.0, 0.1105], ["Ga", 0.1667, 0.3333, 0.1105], ["Ga", 0.3333, 0.6667, 0.1105], ["Ga", 0.3333, 0.1667, 0.1105], ["Ga", 0.5, 0.5, 0.1105], ["Ga", 0.6667, 0.8333, 0.1105], ["Ga", 0.5, 0.0, 0.1105], ["Ga", 0.6667, 0.3333, 0.1105], ["Ga", 0.8333, 0.6667, 0.1105], ["Ga", 0.8333, 0.1667, 0.1105], ["N", 0.1667, 0.6667, 0.1241], ["N", 0.3333, 1.0, 0.1241], ["N", 0.1667, 0.1667, 0.1241], ["N", 0.3333, 0.5, 0.1241], ["N", 0.5, 0.8333, 0.1241], ["N", 0.5, 0.3333, 0.1241], ["N", 0.6667, 0.6667, 0.1241], ["N", 0.8333, 1.0, 0.1241], ["N", 0.6667, 0.1667, 0.1241], ["N", 0.8333, 0.5, 0.1241], ["N", 0.0, 0.8333, 0.1241], ["N", 1.0, 0.3333, 0.1241], ["Ga", 0.1667, 0.6667, 0.1657], ["Ga", 0.3333, 1.0, 0.1657], ["Ga", 0.1667, 0.1667, 0.1657], ["Ga", 0.3333, 0.5, 0.1657], ["Ga", 0.5, 0.8333, 0.1657], ["Ga", 0.5, 0.3333, 0.1657], ["Ga", 0.6667, 0.6667, 0.1657], ["Ga", 0.8333, 1.0, 0.1657], ["Ga", 0.6667, 0.1667, 0.1657], ["Ga", 0.8333, 0.5, 0.1657], ["Ga", 0.0, 0.8333, 0.1657], ["Ga", 1.0, 0.3333, 0.1657], ["N", 0.0, 0.5, 0.1793], ["N", 0.1667, 0.8333, 0.1793], ["N", 0.0, 0.0, 0.1793], ["N", 0.1667, 0.3333, 0.1793], ["N", 0.3333, 0.6667, 0.1793], ["N", 0.3333, 0.1667, 0.1793], ["N", 0.5, 0.5, 0.1793], ["N", 0.6667, 0.8333, 0.1793], ["N", 0.5, 0.0, 0.1793], ["N", 0.6667, 0.3333, 0.1793], ["N", 0.8333, 0.6667, 0.1793], ["N", 0.8333, 0.1667, 0.1793], ["Ga", 0.0, 0.5, 0.221], ["Ga", 0.1667, 0.8333, 0.221], ["Ga", 0.0, 0.0, 0.221], ["Ga", 0.1667, 0.3333, 0.221], ["Ga", 0.3333, 0.6667, 0.221], ["Ga", 0.3333, 0.1667, 0.221], ["Ga", 0.5, 0.5, 0.221], ["Ga", 0.6667, 0.8333, 0.221], ["Ga", 0.5, 0.0, 0.221], ["Ga", 0.6667, 0.3333, 0.221], ["Ga", 0.8333, 0.6667, 0.221], ["Ga", 0.8333, 0.1667, 0.221], ["N", 0.1667, 0.6667, 0.2346], ["N", 0.3333, 1.0, 0.2346], ["N", 0.1667, 0.1667, 0.2346], ["N", 0.3333, 0.5, 0.2346], ["N", 0.5, 0.8333, 0.2346], ["N", 0.5, 0.3333, 0.2346], ["N", 0.6667, 0.6667, 0.2346], ["N", 0.8333, 1.0, 0.2346], ["N", 0.6667, 0.1667, 0.2346], ["N", 0.8333, 0.5, 0.2346], ["N", 0.0, 0.8333, 0.2346], ["N", 1.0, 0.3333, 0.2346], ["H", 0.3333, 1.0, 0.2563], ["H", 0.1667, 0.1667, 0.2563], ["H", 0.3333, 0.5, 0.2563], ["H", 0.5, 0.8333, 0.2563], ["H", 0.6667, 0.6667, 0.2563], ["H", 0.6667, 0.1667, 0.2563], ["H", 0.8333, 0.5, 0.2563], ["H", 0.0, 0.8333, 0.2563], ["H", 1.0, 0.3333, 0.2563], ["O", 0.0444, 0.1533, 0.917], ["O", 0.3682, 0.3093, 0.9122], ["Y", 0.6703, 0.5965, 0.9273], ["Mg", 0.3898, 0.7973, 0.8261], ["Y", 0.2714, 0.9025, 0.8686], ["Mg", 0.5955, 0.0863, 0.8793], ["Mg", 0.8156, 0.9405, 0.8246], ["O", 0.1466, 0.8259, 0.9618], ["O", 0.8328, 0.678, 0.6353], ["Y", 0.1784, 0.1647, 0.6655], ["Y", 0.4884, 0.945, 0.7238], ["Mg", 0.0374, 0.0588, 0.7736], ["O", 0.6549, 0.7433, 0.7384], ["Mg", 0.2497, 0.5146, 0.8391], ["O", 0.6974, 0.8397, 0.6367], ["O", 0.3595, 0.8532, 0.685], ["O", 0.337, 0.1156, 0.8536], ["Mg", 0.6934, 0.176, 0.6557], ["Mg", 0.2594, 0.8239, 0.7711], ["O", 0.2111, 0.1652, 0.7967], ["O", 0.0451, 0.8051, 0.8511], ["O", 0.7258, 0.8003, 0.8564], ["O", 0.7818, 0.29, 0.7918], ["O", 0.4953, 0.9067, 0.858], ["O", 0.9546, 0.1416, 0.8583], ["Mg", 0.5065, 0.3439, 0.6578], ["O", 0.2537, 0.3528, 0.8542], ["O", 0.1313, 0.627, 0.7799], ["O", 0.1657, 0.7652, 0.9058], ["O", 0.8935, 0.5997, 0.7402], ["O", 0.0175, 0.0028, 0.6359], ["O", 0.3098, 0.4492, 0.7511], ["Mg", 0.6026, 0.163, 0.7704], ["O", 0.6556, 0.3202, 0.6363], ["Mg", 0.3201, 0.0777, 0.8129], ["Mg", 0.0029, 0.8328, 0.655], ["O", 0.8471, 0.1573, 0.9604], ["O", 0.8371, 0.674, 0.96], ["Y", 0.8782, 0.2774, 0.8324], ["Y", 0.7798, 0.6723, 0.767], ["O", 0.4937, 0.216, 0.794], ["O", 0.3418, 0.6672, 0.6353], ["Mg", 0.6864, 0.0858, 0.9363], ["Mg", 0.0793, 0.5743, 0.889], ["O", 0.6677, 0.9822, 0.6926], ["Mg", 0.8621, 0.1858, 0.768], ["O", 0.0892, 0.3973, 0.8161], ["O", 0.5173, 0.026, 0.9604], ["O", 0.9907, 0.4581, 0.9608], ["Mg", 0.8257, 0.4151, 0.9401], ["Y", 0.0502, 0.8217, 0.7179], ["Mg", 0.9361, 0.4943, 0.7699], ["Y", 0.8367, 0.5029, 0.6567], ["O", 0.0117, 0.4919, 0.6359], ["O", 0.6559, 0.3597, 0.9612], ["O", 0.6472, 0.4773, 0.8848], ["Y", 0.3233, 0.8523, 0.9385], ["O", 0.6685, 0.0272, 0.7587], ["O", 0.6868, 0.9831, 0.9029], ["Y", 0.4906, 0.2119, 0.9323], ["Y", 0.5017, 0.526, 0.7173], ["Y", 0.1792, 0.6629, 0.665], ["O", 0.8979, 0.8711, 0.6874], ["O", 0.3669, 0.2998, 0.6949], ["Mg", 0.2877, 0.5868, 0.775], ["O", 0.5028, 0.6446, 0.6806], ["O", 0.8457, 0.5668, 0.8029], ["Y", 0.8438, 0.6757, 0.8686], ["Y", 0.8253, 0.9555, 0.7196], ["O", 0.4092, 0.7844, 0.7602], ["Mg", 0.115, 0.2822, 0.8843], ["O", 0.405, 0.6348, 0.8129], ["Y", 0.0879, 0.3385, 0.7209], ["Mg", 0.109, 0.2257, 0.8235], ["Mg", 0.5856, 0.6535, 0.8248], ["O", 0.7078, 0.7908, 0.7978], ["O", 0.9212, 0.3557, 0.7419], ["O", 0.6618, 0.49, 0.6864], ["O", 0.5022, 0.4951, 0.6361], ["O", 0.3518, 0.1677, 0.6382], ["O", 0.5153, 0.0158, 0.6381], ["Mg", 0.3305, 0.9864, 0.6554], ["Mg", 0.6657, 0.6582, 0.657], ["O", 0.3146, 0.1388, 0.9617], ["Y", 0.4169, 0.3613, 0.7831], ["O", 0.678, 0.2493, 0.8516], ["O", 0.8714, 0.7918, 0.9073], ["O", 0.3424, 0.683, 0.9597], ["O", 0.9846, 0.1421, 0.7443], ["Mg", 0.0095, 0.3266, 0.6569], ["O", 0.1319, 0.4398, 0.9069], ["O", 0.0001, 0.1756, 0.6851], ["O", 0.9217, 0.1059, 0.8022], ["O", 0.205, 0.0009, 0.6869], ["O", 0.281, 0.8816, 0.8116], ["O", 0.507, 0.5245, 0.9602], ["O", 0.8439, 0.1625, 0.6365], ["O", 0.7053, 0.2473, 0.9136], ["Mg", 0.6722, 0.3688, 0.8143], ["O", 0.5932, 0.4589, 0.753], ["O", 0.5447, 0.1713, 0.729], ["O", 0.9341, 0.4858, 0.8566], ["O", 0.9539, 0.8815, 0.7528], ["O", 0.1768, 0.4782, 0.6836], ["O", 0.8159, 0.3283, 0.6829], ["O", 0.006, 0.6797, 0.6819], ["Mg", 0.0198, 0.3096, 0.9415], ["Y", 0.742, 0.3888, 0.7198], ["Mg", 0.2102, 0.1979, 0.9386], ["Mg", 0.8621, 0.0084, 0.6561], ["Mg", 0.3404, 0.5061, 0.655], ["Y", 0.4335, 0.3312, 0.8654], ["O", 0.8919, 0.552, 0.9094], ["Mg", 0.767, 0.3881, 0.8826], ["Y", 0.06, 0.6525, 0.823], ["O", 0.1703, 0.8314, 0.6358], ["Y", 0.5246, 0.8369, 0.6602], ["Y", 0.341, 0.521, 0.9321], ["O", 0.4234, 0.0244, 0.9052], ["O", 0.269, 0.9409, 0.7398], ["O", 0.1885, 0.3357, 0.9617], ["O", 0.5438, 0.4584, 0.8231], ["Mg", 0.5714, 0.8096, 0.881], ["Mg", 0.3481, 0.1234, 0.7162], ["O", 0.2267, 0.6693, 0.8535], ["Mg", 0.997, 0.7331, 0.9317], ["Mg", 0.5998, 0.8275, 0.7691], ["O", 0.5212, 0.6548, 0.9066], ["O", 0.181, 0.3339, 0.6367], ["Y", 0.8777, 0.9858, 0.8943]]}, "structure_after_r2scan": {"lattice_angstrom": [[9.567, 5.524, 0.0], [-9.567, 5.524, 0.0], [0.0, 0.0, 47.015]], "sites_fractional": [["Ga", 0.0035, 0.4984, 0.5963], ["Ga", 0.1674, 0.832, 0.5963], ["Ga", 0.0047, 0.0012, 0.5965], ["Ga", 0.1697, 0.3325, 0.5971], ["Ga", 0.3344, 0.6664, 0.5957], ["Ga", 0.3366, 0.1668, 0.5982], ["Ga", 0.5, 0.4982, 0.5965], ["Ga", 0.673, 0.8341, 0.5968], ["Ga", 0.5035, 0.0034, 0.5976], ["Ga", 0.6638, 0.3295, 0.5967], ["Ga", 0.833, 0.6689, 0.5958], ["Ga", 0.8362, 0.1656, 0.5967], ["N", 0.1677, 0.6661, 0.5826], ["N", 0.3359, 0.0004, 0.5836], ["N", 0.1714, 0.1672, 0.5833], ["N", 0.3344, 0.4997, 0.5828], ["N", 0.5043, 0.8358, 0.5841], ["N", 0.5001, 0.332, 0.5829], ["N", 0.6656, 0.6656, 0.5826], ["N", 0.8373, 0.0004, 0.5829], ["N", 0.6698, 0.1667, 0.5831], ["N", 0.8339, 0.4991, 0.5841], ["N", 0.0015, 0.8333, 0.5827], ["N", 0.0026, 0.3318, 0.5831], ["Ga", 0.1667, 0.6667, 0.5414], ["Ga", 0.334, 0.0006, 0.5421], ["Ga", 0.1677, 0.167, 0.5419], ["Ga", 0.3334, 0.4996, 0.5416], ["Ga", 0.501, 0.8342, 0.5421], ["Ga", 0.4996, 0.3329, 0.5417], ["Ga", 0.6662, 0.6665, 0.5415], ["Ga", 0.834, 0.0001, 0.5417], ["Ga", 0.6671, 0.1666, 0.5418], ["Ga", 0.8333, 0.4997, 0.5421], ["Ga", 0.0003, 0.8336, 0.5415], ["Ga", 0.0005, 0.3329, 0.5417], ["N", 0.0, 0.5, 0.5279], ["N", 0.1667, 0.8333, 0.5279], ["N", 0.0, 0.0, 0.5279], ["N", 0.1667, 0.3333, 0.5279], ["N", 0.3333, 0.6667, 0.5279], ["N", 0.3333, 0.1667, 0.5279], ["N", 0.5, 0.5, 0.5279], ["N", 0.6667, 0.8333, 0.5279], ["N", 0.5, 0.0, 0.5279], ["N", 0.6667, 0.3333, 0.5279], ["N", 0.8333, 0.6667, 0.5279], ["N", 0.8333, 0.1667, 0.5279], ["Ga", 0.0, 0.5, 0.4863], ["Ga", 0.1667, 0.8333, 0.4863], ["Ga", 0.0, 0.0, 0.4863], ["Ga", 0.1667, 0.3333, 0.4863], ["Ga", 0.3333, 0.6667, 0.4863], ["Ga", 0.3333, 0.1667, 0.4863], ["Ga", 0.5, 0.5, 0.4863], ["Ga", 0.6667, 0.8333, 0.4863], ["Ga", 0.5, 0.0, 0.4863], ["Ga", 0.6667, 0.3333, 0.4863], ["Ga", 0.8333, 0.6667, 0.4863], ["Ga", 0.8333, 0.1667, 0.4863], ["N", 0.1667, 0.6667, 0.4727], ["N", 0.3333, 1.0, 0.4727], ["N", 0.1667, 0.1667, 0.4727], ["N", 0.3333, 0.5, 0.4727], ["N", 0.5, 0.8333, 0.4727], ["N", 0.5, 0.3333, 0.4727], ["N", 0.6667, 0.6667, 0.4727], ["N", 0.8333, 1.0, 0.4727], ["N", 0.6667, 0.1667, 0.4727], ["N", 0.8333, 0.5, 0.4727], ["N", 0.0, 0.8333, 0.4727], ["N", 1.0, 0.3333, 0.4727], ["Ga", 0.1667, 0.6667, 0.4311], ["Ga", 0.3333, 1.0, 0.4311], ["Ga", 0.1667, 0.1667, 0.4311], ["Ga", 0.3333, 0.5, 0.4311], ["Ga", 0.5, 0.8333, 0.4311], ["Ga", 0.5, 0.3333, 0.4311], ["Ga", 0.6667, 0.6667, 0.4311], ["Ga", 0.8333, 1.0, 0.4311], ["Ga", 0.6667, 0.1667, 0.4311], ["Ga", 0.8333, 0.5, 0.4311], ["Ga", 0.0, 0.8333, 0.4311], ["Ga", 1.0, 0.3333, 0.4311], ["N", 0.0, 0.5, 0.4174], ["N", 0.1667, 0.8333, 0.4174], ["N", 0.0, 0.0, 0.4174], ["N", 0.1667, 0.3333, 0.4174], ["N", 0.3333, 0.6667, 0.4174], ["N", 0.3333, 0.1667, 0.4174], ["N", 0.5, 0.5, 0.4174], ["N", 0.6667, 0.8333, 0.4174], ["N", 0.5, 0.0, 0.4174], ["N", 0.6667, 0.3333, 0.4174], ["N", 0.8333, 0.6667, 0.4174], ["N", 0.8333, 0.1667, 0.4174], ["Ga", 0.0, 0.5, 0.3758], ["Ga", 0.1667, 0.8333, 0.3758], ["Ga", 0.0, 0.0, 0.3758], ["Ga", 0.1667, 0.3333, 0.3758], ["Ga", 0.3333, 0.6667, 0.3758], ["Ga", 0.3333, 0.1667, 0.3758], ["Ga", 0.5, 0.5, 0.3758], ["Ga", 0.6667, 0.8333, 0.3758], ["Ga", 0.5, 0.0, 0.3758], ["Ga", 0.6667, 0.3333, 0.3758], ["Ga", 0.8333, 0.6667, 0.3758], ["Ga", 0.8333, 0.1667, 0.3758], ["N", 0.1667, 0.6667, 0.3622], ["N", 0.3333, 1.0, 0.3622], ["N", 0.1667, 0.1667, 0.3622], ["N", 0.3333, 0.5, 0.3622], ["N", 0.5, 0.8333, 0.3622], ["N", 0.5, 0.3333, 0.3622], ["N", 0.6667, 0.6667, 0.3622], ["N", 0.8333, 1.0, 0.3622], ["N", 0.6667, 0.1667, 0.3622], ["N", 0.8333, 0.5, 0.3622], ["N", 0.0, 0.8333, 0.3622], ["N", 1.0, 0.3333, 0.3622], ["H", 0.3333, 1.0, 0.3405], ["H", 0.1667, 0.1667, 0.3405], ["H", 0.3333, 0.5, 0.3405], ["H", 0.5, 0.8333, 0.3405], ["H", 0.6667, 0.6667, 0.3405], ["H", 0.6667, 0.1667, 0.3405], ["H", 0.8333, 0.5, 0.3405], ["H", 0.0, 0.8333, 0.3405], ["H", 1.0, 0.3333, 0.3405], ["Ga", 0.998, 0.4958, 0.9984], ["Ga", 0.1613, 0.8315, 0.9997], ["Ga", 0.9988, 0.9995, 0.0075], ["Ga", 0.1683, 0.3368, 0.0002], ["Ga", 0.3298, 0.6676, 0.9981], ["Ga", 0.3305, 0.1621, 0.9996], ["Ga", 0.4963, 0.5001, 0.9983], ["Ga", 0.663, 0.8299, 0.007], ["Ga", 0.5032, 0.0084, 0.9988], ["Ga", 0.6635, 0.3403, 0.9992], ["Ga", 0.8323, 0.6658, 0.9981], ["Ga", 0.8345, 0.1719, 0.9985], ["N", 0.1634, 0.665, 0.013], ["N", 0.3321, 0.997, 0.0136], ["N", 0.1657, 0.1671, 0.014], ["N", 0.3335, 0.5046, 0.0135], ["N", 0.4988, 0.8368, 0.0128], ["N", 0.4937, 0.3332, 0.0134], ["N", 0.6656, 0.6646, 0.0138], ["N", 0.8306, 0.0004, 0.0138], ["N", 0.6687, 0.1732, 0.013], ["N", 0.8339, 0.5023, 0.0133], ["N", 0.996, 0.8319, 0.0144], ["N", 0.0005, 0.3312, 0.0141], ["Ga", 0.1658, 0.6655, 0.0544], ["Ga", 0.3332, 0.9995, 0.0548], ["Ga", 0.1691, 0.1692, 0.0559], ["Ga", 0.3339, 0.5012, 0.0547], ["Ga", 0.497, 0.8336, 0.0553], ["Ga", 0.4996, 0.3335, 0.0547], ["Ga", 0.6666, 0.6638, 0.0556], ["Ga", 0.8329, 0.0019, 0.0566], ["Ga", 0.667, 0.1683, 0.0545], ["Ga", 0.8339, 0.4998, 0.0545], ["Ga", 0.9996, 0.8307, 0.0559], ["Ga", 0.0003, 0.3338, 0.0549], ["N", 0.0, 0.5, 0.0689], ["N", 0.1667, 0.8333, 0.0689], ["N", 0.0, 0.0, 0.0689], ["N", 0.1667, 0.3333, 0.0689], ["N", 0.3333, 0.6667, 0.0689], ["N", 0.3333, 0.1667, 0.0689], ["N", 0.5, 0.5, 0.0689], ["N", 0.6667, 0.8333, 0.0689], ["N", 0.5, 0.0, 0.0689], ["N", 0.6667, 0.3333, 0.0689], ["N", 0.8333, 0.6667, 0.0689], ["N", 0.8333, 0.1667, 0.0689], ["Ga", 0.0, 0.5, 0.1105], ["Ga", 0.1667, 0.8333, 0.1105], ["Ga", 0.0, 0.0, 0.1105], ["Ga", 0.1667, 0.3333, 0.1105], ["Ga", 0.3333, 0.6667, 0.1105], ["Ga", 0.3333, 0.1667, 0.1105], ["Ga", 0.5, 0.5, 0.1105], ["Ga", 0.6667, 0.8333, 0.1105], ["Ga", 0.5, 0.0, 0.1105], ["Ga", 0.6667, 0.3333, 0.1105], ["Ga", 0.8333, 0.6667, 0.1105], ["Ga", 0.8333, 0.1667, 0.1105], ["N", 0.1667, 0.6667, 0.1241], ["N", 0.3333, 1.0, 0.1241], ["N", 0.1667, 0.1667, 0.1241], ["N", 0.3333, 0.5, 0.1241], ["N", 0.5, 0.8333, 0.1241], ["N", 0.5, 0.3333, 0.1241], ["N", 0.6667, 0.6667, 0.1241], ["N", 0.8333, 1.0, 0.1241], ["N", 0.6667, 0.1667, 0.1241], ["N", 0.8333, 0.5, 0.1241], ["N", 0.0, 0.8333, 0.1241], ["N", 1.0, 0.3333, 0.1241], ["Ga", 0.1667, 0.6667, 0.1657], ["Ga", 0.3333, 1.0, 0.1657], ["Ga", 0.1667, 0.1667, 0.1657], ["Ga", 0.3333, 0.5, 0.1657], ["Ga", 0.5, 0.8333, 0.1657], ["Ga", 0.5, 0.3333, 0.1657], ["Ga", 0.6667, 0.6667, 0.1657], ["Ga", 0.8333, 1.0, 0.1657], ["Ga", 0.6667, 0.1667, 0.1657], ["Ga", 0.8333, 0.5, 0.1657], ["Ga", 0.0, 0.8333, 0.1657], ["Ga", 1.0, 0.3333, 0.1657], ["N", 0.0, 0.5, 0.1793], ["N", 0.1667, 0.8333, 0.1793], ["N", 0.0, 0.0, 0.1793], ["N", 0.1667, 0.3333, 0.1793], ["N", 0.3333, 0.6667, 0.1793], ["N", 0.3333, 0.1667, 0.1793], ["N", 0.5, 0.5, 0.1793], ["N", 0.6667, 0.8333, 0.1793], ["N", 0.5, 0.0, 0.1793], ["N", 0.6667, 0.3333, 0.1793], ["N", 0.8333, 0.6667, 0.1793], ["N", 0.8333, 0.1667, 0.1793], ["Ga", 0.0, 0.5, 0.221], ["Ga", 0.1667, 0.8333, 0.221], ["Ga", 0.0, 0.0, 0.221], ["Ga", 0.1667, 0.3333, 0.221], ["Ga", 0.3333, 0.6667, 0.221], ["Ga", 0.3333, 0.1667, 0.221], ["Ga", 0.5, 0.5, 0.221], ["Ga", 0.6667, 0.8333, 0.221], ["Ga", 0.5, 0.0, 0.221], ["Ga", 0.6667, 0.3333, 0.221], ["Ga", 0.8333, 0.6667, 0.221], ["Ga", 0.8333, 0.1667, 0.221], ["N", 0.1667, 0.6667, 0.2346], ["N", 0.3333, 1.0, 0.2346], ["N", 0.1667, 0.1667, 0.2346], ["N", 0.3333, 0.5, 0.2346], ["N", 0.5, 0.8333, 0.2346], ["N", 0.5, 0.3333, 0.2346], ["N", 0.6667, 0.6667, 0.2346], ["N", 0.8333, 1.0, 0.2346], ["N", 0.6667, 0.1667, 0.2346], ["N", 0.8333, 0.5, 0.2346], ["N", 0.0, 0.8333, 0.2346], ["N", 1.0, 0.3333, 0.2346], ["H", 0.3333, 1.0, 0.2563], ["H", 0.1667, 0.1667, 0.2563], ["H", 0.3333, 0.5, 0.2563], ["H", 0.5, 0.8333, 0.2563], ["H", 0.6667, 0.6667, 0.2563], ["H", 0.6667, 0.1667, 0.2563], ["H", 0.8333, 0.5, 0.2563], ["H", 0.0, 0.8333, 0.2563], ["H", 1.0, 0.3333, 0.2563], ["O", 0.0372, 0.1512, 0.9169], ["O", 0.359, 0.3113, 0.9121], ["Y", 0.6606, 0.5952, 0.9273], ["Mg", 0.3776, 0.7924, 0.8264], ["Y", 0.2588, 0.9013, 0.8675], ["Mg", 0.5844, 0.081, 0.8795], ["Mg", 0.8041, 0.9321, 0.824], ["O", 0.139, 0.8269, 0.9616], ["O", 0.8274, 0.6767, 0.635], ["Y", 0.172, 0.1649, 0.6655], ["Y", 0.4807, 0.9432, 0.7231], ["Mg", 0.0266, 0.0578, 0.7735], ["O", 0.6451, 0.743, 0.7373], ["Mg", 0.237, 0.5111, 0.8388], ["O", 0.6912, 0.8377, 0.6363], ["O", 0.3534, 0.8524, 0.6842], ["O", 0.3198, 0.1131, 0.8528], ["Mg", 0.6883, 0.1716, 0.6563], ["Mg", 0.2528, 0.8247, 0.771], ["O", 0.2003, 0.1661, 0.7962], ["O", 0.0318, 0.8012, 0.8499], ["O", 0.7154, 0.7963, 0.8561], ["O", 0.7652, 0.2779, 0.7926], ["O", 0.4838, 0.9017, 0.858], ["O", 0.9464, 0.1419, 0.8586], ["Mg", 0.5008, 0.342, 0.6575], ["O", 0.2444, 0.3517, 0.854], ["O", 0.1233, 0.6269, 0.7792], ["O", 0.1558, 0.7662, 0.9053], ["O", 0.8829, 0.5993, 0.7388], ["O", 0.012, 0.0022, 0.6356], ["O", 0.3007, 0.4481, 0.7505], ["Mg", 0.5907, 0.1587, 0.7698], ["O", 0.6513, 0.318, 0.6361], ["Mg", 0.3084, 0.0768, 0.8121], ["Mg", 0.9974, 0.8324, 0.655], ["O", 0.8416, 0.1528, 0.9604], ["O", 0.8297, 0.6751, 0.96], ["Y", 0.864, 0.2725, 0.8329], ["Y", 0.769, 0.6703, 0.7661], ["O", 0.4808, 0.2137, 0.7926], ["O", 0.3347, 0.665, 0.6349], ["Mg", 0.6814, 0.0852, 0.9363], ["Mg", 0.0683, 0.5731, 0.8887], ["O", 0.6618, 0.9844, 0.6912], ["Mg", 0.8504, 0.1829, 0.7685], ["O", 0.0734, 0.3945, 0.8166], ["O", 0.5114, 0.0263, 0.9598], ["O", 0.981, 0.4538, 0.961], ["Mg", 0.8187, 0.4166, 0.9401], ["Y", 0.0401, 0.8204, 0.7177], ["Mg", 0.9287, 0.4979, 0.7686], ["Y", 0.831, 0.5018, 0.657], ["O", 0.006, 0.4912, 0.6356], ["O", 0.6487, 0.3638, 0.961], ["O", 0.6351, 0.4717, 0.8859], ["Y", 0.3149, 0.8554, 0.9377], ["O", 0.6594, 0.0245, 0.7575], ["O", 0.6796, 0.9821, 0.9026], ["Y", 0.4848, 0.2153, 0.9315], ["Y", 0.4893, 0.5233, 0.7172], ["Y", 0.1728, 0.6618, 0.665], ["O", 0.887, 0.8688, 0.6868], ["O", 0.3604, 0.2978, 0.6944], ["Mg", 0.2802, 0.5872, 0.7741], ["O", 0.4955, 0.6428, 0.6801], ["O", 0.835, 0.5604, 0.8007], ["Y", 0.8348, 0.6702, 0.869], ["Y", 0.8166, 0.9565, 0.7192], ["O", 0.4003, 0.7834, 0.7595], ["Mg", 0.1074, 0.2816, 0.8845], ["O", 0.3925, 0.6302, 0.8125], ["Y", 0.073, 0.3365, 0.7206], ["Mg", 0.0966, 0.2227, 0.8237], ["Mg", 0.5734, 0.6492, 0.8248], ["O", 0.6942, 0.7841, 0.7972], ["O", 0.9052, 0.3524, 0.742], ["O", 0.6546, 0.4878, 0.6856], ["O", 0.4968, 0.4938, 0.6357], ["O", 0.3453, 0.1664, 0.6379], ["O", 0.5094, 0.0138, 0.6375], ["Mg", 0.3238, 0.9851, 0.6552], ["Mg", 0.6604, 0.6565, 0.6574], ["O", 0.3101, 0.14, 0.9613], ["Y", 0.4054, 0.3605, 0.7829], ["O", 0.6638, 0.2438, 0.8522], ["O", 0.8602, 0.7894, 0.9073], ["O", 0.334, 0.6857, 0.9592], ["O", 0.9741, 0.1423, 0.7443], ["Mg", 0.0023, 0.325, 0.6568], ["O", 0.1218, 0.4386, 0.9068], ["O", 0.9916, 0.173, 0.6849], ["O", 0.9098, 0.0999, 0.8022], ["O", 0.1957, 0.9983, 0.6863], ["O", 0.2724, 0.8808, 0.8117], ["O", 0.4994, 0.5301, 0.9604], ["O", 0.8385, 0.1608, 0.6361], ["O", 0.6993, 0.2468, 0.9143], ["Mg", 0.6601, 0.3644, 0.8137], ["O", 0.5817, 0.4575, 0.7525], ["O", 0.5357, 0.1685, 0.7279], ["O", 0.9174, 0.4863, 0.8562], ["O", 0.9436, 0.8809, 0.7523], ["O", 0.169, 0.4757, 0.6834], ["O", 0.8125, 0.3278, 0.6827], ["O", 0.0003, 0.6798, 0.6814], ["Mg", 0.0118, 0.3071, 0.9414], ["Y", 0.7314, 0.3862, 0.7193], ["Mg", 0.2034, 0.1982, 0.9386], ["Mg", 0.8552, 0.0056, 0.6561], ["Mg", 0.3338, 0.5045, 0.6548], ["Y", 0.4231, 0.3286, 0.8651], ["O", 0.8834, 0.5517, 0.9094], ["Mg", 0.755, 0.3839, 0.8829], ["Y", 0.0463, 0.6468, 0.8223], ["O", 0.1646, 0.83, 0.6353], ["Y", 0.5177, 0.8344, 0.6598], ["Y", 0.332, 0.5216, 0.9319], ["O", 0.413, 0.0273, 0.9044], ["O", 0.2602, 0.9395, 0.7394], ["O", 0.1815, 0.3358, 0.9615], ["O", 0.5339, 0.455, 0.8232], ["Mg", 0.564, 0.8079, 0.8808], ["Mg", 0.3389, 0.1208, 0.7158], ["O", 0.2129, 0.6652, 0.8531], ["Mg", 0.9882, 0.7339, 0.9316], ["Mg", 0.5907, 0.8259, 0.7684], ["O", 0.5111, 0.6529, 0.9063], ["O", 0.1747, 0.3329, 0.6363], ["Y", 0.8706, 0.9844, 0.8939]]}, "definitions": "The barrier for holes is the channel's valence edge less the insulator's, and that for electrons is the insulator's conduction edge less the channel's. By our own rule, the glass's valence edge passes over one filled level for every 20 anions, which in oxides usually puts it 0.2 to 0.7 eV under the highest, and with nitrogen can put it further. Its conduction edge passes over up to as many empty levels that are spread over fewer than ten atoms.", "notes_on_the_results": {"known_limit": "Against 12 measured cases on GaN and SiC, ten of this method's conduction edges were within about 0.8 eV, as often high as low. MgO's was about 3 eV too low, and that of an oxide of Al and Ti 1.5 eV too high. So a change in the barrier for electrons between insulators was no better than predicting none. "}, "run_times": ["r²SCAN and HSE06 on the channel's crystal (4 atoms): 11 s on 16 vCPUs (Intel Xeon).", "melt, quench and vibrations of the glass with PET-MAD, 6 runs (110 atoms): 3,032 to 3,095 s each on 4 vCPUs (AMD EPYC).", "r²SCAN relaxation of the glass in the DFT code, 6 runs (110 atoms): 83 to 278 s each on 16 vCPUs (AMD EPYC, Intel Xeon).", "levels of the glass in the DFT code, once with HSE06 and twice with dielectric-dependent PBE0, 6 runs (110 atoms): 227 to 669 s each on 16 vCPUs (AMD EPYC, Intel Xeon).", "melt and quench of the insulator on the channel with PET-MAD, 10 runs (298 atoms): 686 to 2,311 s each on 16 vCPUs (AMD EPYC, Intel Xeon).", "r²SCAN relaxation of the stack in the DFT code, 10 runs (388 atoms): 307 to 519 s each on 16 vCPUs (AMD EPYC, Intel Xeon)."]}